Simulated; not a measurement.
{"formula": "Ba4Cr2WMoO12", "space_group": "R-3m", "property": "band gap", "method": {"name": "HSE06, without phonons or spin–orbit coupling", "program": "dft", "known_error": "In our tests on 44 magnetic insulators of 3d metals, HSE06 missed the measured gap, mostly an edge of absorption, by 0.7 eV on average, and was usually too wide."}, "notes": ["Those differ slightly, which adds to the error of any difference between the runs, and can by itself fail a check.", "Spin–orbit coupling, which is left out, may change this gap.", "An atomic sphere holds only a third to three quarters of a 4d or 5d ion's spin.", "The remaining notes are on the crystal's structure and ground state.", "The gap in r²SCAN+U may be too narrow, but a U on Mo or W can also open a gap in a crystal that is really a metal.", "r²SCAN+U can choose the wrong magnetic order, or give one to a crystal that really has none."], "caution": "Some of these results are doubtful; see the notes after them.", "values": {"band_gap_eV": 0.82, "gap_type": null, "least_direct_gap_eV": null, "band_gap_with_spin_orbit_eV": null, "sizes_of_the_largest_moments_within_atomic_spheres_μB": {"Cr": 2.37, "Mo": 1.05}}, "structure": {"cell": {"a": 5.67, "c": 28.014}, "sites": [["Ba", "6c", 0, 0, 0.1271], ["Ba", "6c", 0, 0, 0.3769], ["Cr", "6c", 0, 0, 0.249], ["W", "3a", 0, 0, 0], ["Mo", "3b", 0, 0, 0.5], ["O", "18h", 0.1612, 0.8388, 0.9604], ["O", "18h", 0.1658, 0.8342, 0.2103]], "relaxed_in": "r²SCAN+U (U = 1 eV on Cr, 3 eV on W and 2.7 eV on Mo)", "starting_structure": "a calculated one from the Materials Project"}, "ground_state": {"method": "r²SCAN+U", "program": "dft", "energy_above_hull_meV_per_atom": 23, "band_gap_eV": 0.63, "band_gap_with_spin_orbit_eV": 0.62, "magnetic_order": "antiferromagnetic"}, "notes_on_the_results": {"notes": ["Whether the gap is direct is left open, since the calculated cell, of 40 atoms, is nearly 4 copies of a smaller one, whose bands it folds together.", "HSE06 can hold up moments and open a false gap in a compound of a 4d or 5d metal that is really a metal, as many ruthenates and molybdates are.", "HSE06 with spin–orbit coupling isn't set up here for magnets. The change that the coupling makes in r²SCAN+U would leave a gap of 0.82 eV, but what it does to this partly filled shell there needn't hold in HSE06."]}, "run_times": {"this_property": ["HSE06 single point with band energies (40 atoms, 16 k-points, bands at 2 k-points, spin-polarised): 73 s on 32 vCPUs (AMD EPYC).", "PBEsol+U single point, 2 runs (40 atoms, 16 k-points, spin-polarised): 24 to 26 s each on 4 vCPUs (AMD EPYC).", "PBEsol+U search for the lowest filling of the orbitals (40 atoms, 16 k-points, spin-polarised, light settings): 84 s on 16 vCPUs (AMD EPYC).", "HSE06 single point with band energies (40 atoms, 16 k-points, bands at 2 k-points, spin-polarised): 3.6 min on 32 vCPUs (AMD EPYC).", "Together these used 3.0 vCPU-hours."]}}